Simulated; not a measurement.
{"material": "Cmcm Zr₃AlN(001) on Pmmn CuTe(001)", "family": "joints between two conductors", "design": {"substrate": "CuTe", "film": "Zr3AlN", "fit": 1}, "method": "One abrupt interface between two stoichiometric slabs in vacuum, at 0 K, with the film strained to the substrate. Indices are on the axes of each space group's standard setting. Each crystal was relaxed beforehand in r²SCAN+rVV10 in VASP. The learned potential PET-MAD ranked its faces and endings, and with D3 chose the arrangement, and but for magnetic metals and some other magnets set the film's thinning and inner displacements and each slab's far face, which DFT holds as they are. r²SCAN+rVV10 in our DFT code (PAW, 480 eV, dipole correction) relaxed up to 6 Å on each side of the interface, and the same atoms of each slab alone, for up to three pairs of endings. The values are those of the pair with the highest work of separation less the cost of its two cuts, which is the potential's less what the bare slabs gain in DFT.", "check_against_measurements": {"summary": "The works were compared with published values for 30 pairs. The 6 pairs of solid elements, whose values rest on estimated surface energies, were 0.27 J/m² off (root mean square), but the 24 of a metal on a carbide, nitride or boride, mostly measured as liquid drops and then raised by 28% (the median by which the solid metals' calculated surface energies exceed their liquids' measured surface tensions), were 1.3 J/m² too high on average, and their differences hardly beat predicting none (1.15 against 1.26 J/m²). The work functions of 41 faces, nearly all of elements, were 0.31 eV off, and 0.11 eV too low on average. Works between other compounds, and the distance, are unchecked. About a fifth of the library was added after this comparison: most of its magnets, ordered alloys and semimetals, every crystal of over 24 atoms, and those with Pr, Nd or a noble gas.", "properties": {"work of separation": {"bar": "missed, with an error in a change of 1.18 J/m², against a bar of 0.45 and 1.44 for predicting no change", "least_change_taken_as_resolved": "1.45 J/m²"}, "contact potential": {"bar": "missed, with an error in a change of 0.41 eV, against a bar of 0.30 and 0.82 for predicting no change", "least_change_taken_as_resolved": "0.45 eV"}}}, "warnings": ["Nothing tests how far the two crystals would react in time, or whether this interface could be grown. Other faces, endings or oxygen contents can give very different values."], "substrate": {"formula": "CuTe", "space_group": "Pmmn", "lattice_lengths_A": [3.195, 3.984, 7.101], "face": "(001)", "cells_in_the_ending": 1, "outer_planes_before_relaxing": "Te, Cu at 1.7 Å, Cu at 2.2 Å", "on_the_relaxed_bare_face": "each element's outermost atom lies at a depth of 0.0 Å for Te and 1.7 Å for Cu", "bare_work_function_eV": 4.67}, "film": {"formula": "Zr3AlN", "space_group": "Cmcm", "lattice_lengths_A": [3.361, 11.527, 8.983], "face": "(001)", "cells_in_the_ending": 1, "outer_planes_before_relaxing": "Zr, N at 0.4 Å, Zr at 0.8 Å, ZrAl at 2.6 Å", "on_the_relaxed_bare_face": "each element's outermost atom lies at a depth of 0.0 Å for Zr, 0.2 Å for N and 2.5 Å for Al", "note": "The lattice lengths are the unstrained crystal's, and the bare levels the strained film's.", "bare_work_function_eV": 3.55}, "fit": "4 cells of Zr₃AlN(001) on 6 of CuTe(001), with [3-10] along [210], in 76.4 Å² and 108 atoms; the film is strained by +0.2% and −1.7% in the plane and +0.7% along its normal", "values": {"work_of_separation_J_per_m2": 1.75, "shortest_distance_across_A": 2.87, "contact_potential_eV": -1.12}, "standard_errors": {}, "definitions": {"work_of_separation_J_per_m2": "The energy to part the interface into two relaxed slabs, with the film still strained.", "shortest_distance_across_A": "The shortest distance between an atom of the substrate and one of the film.", "contact_potential_eV": "The film's work function less the substrate's, on the bare faces that join."}, "search": ["the learned potential PET-MAD, with D3's dispersion, relaxed 32 placings of 2 pairs of endings, and has a work of separation of 1.97 J/m² for this one", "CuTe ends, before relaxing and in one cell of its face, in Te, Cu at 1.7 Å, Cu at 2.2 Å", "Zr₃AlN ends, before relaxing and in one cell of its face, in Zr, N at 0.4 Å, Zr at 0.8 Å, ZrAl at 2.6 Å"], "other_endings": ["in the same DFT with Zr₃AlN ending in ZrAl, Zr at 1.9 Å, N at 2.2 Å, Zr at 2.6 Å, which ranks 0.38 J/m² behind: contact potential −0.72 eV and work of separation 1.36 J/m², with a bare work function of 3.95 eV for Zr₃AlN and Al–Te nearest across (its joined cell's furthest atom, of Te, moved 0.49 Å)"], "bonding": "shortest distance across 2.87 Å (Zr–Te, the film's atom first); contacts within 1.17 times their covalent radii and 0.7 Å of both atoms' shortest: Zr–Te 18.3 per nm² at 2.87–3.39 Å", "structure": {"cell_A": [[6.39, 3.984, 0.0], [-6.39, 7.969, 0.0], [0.0, 0.0, 38.4]], "symbols": "Te Cu Cu Te Te Cu Cu Te Te Cu Cu Te Te Cu Cu Te Te Cu Cu Te Te Cu Cu Te Te Cu Cu Te Te Cu Cu Te Te Cu Cu Te Te Cu Cu Te Te Cu Cu Te Te Cu Cu Te Zr Al Zr N Zr Zr Al Zr N Zr Zr Al Zr N Zr Zr Al Zr N Zr Zr Al Zr N Zr Zr Al Zr N Zr Zr Al Zr N Zr Zr Al Zr N Zr Zr Al Zr N Zr Zr Al Zr N Zr Zr Al Zr N Zr Zr Al Zr N Zr", "substrate_atoms": 48, "positions_from_the_learned_potential_A": [[-1.6, 3.97, 6.8], [-1.6, 5.96, 8.47], [3.2, 7.96, 8.99], [-3.2, 5.97, 10.64], [-1.51, 3.91, 13.82], [-1.69, 6.02, 15.22], [-3.19, 4.08, 15.88], [-3.26, 6.28, 17.38], [-1.6, 7.96, 6.8], [-1.6, 9.95, 8.47], [-3.19, 7.96, 8.99], [-3.2, 9.95, 10.64], [-1.58, 7.95, 13.53], [-1.47, 9.95, 15.09], [-3.2, 8.11, 15.57], [-2.92, 9.87, 17.47], [-4.79, 7.96, 6.8], [1.6, 1.98, 8.47], [0.01, 11.94, 8.99], [-0.0, 1.98, 10.64], [-4.94, 8.12, 13.66], [1.4, 1.97, 15.54], [6.24, 3.99, 15.87], [0.11, 1.72, 17.93], [1.6, 3.97, 6.8], [1.6, 5.96, 8.47], [0.01, 3.98, 8.99], [-0.0, 5.97, 10.64], [1.59, 4.0, 13.99], [1.75, 5.98, 15.63], [-0.08, 3.95, 16.09], [-0.22, 6.04, 17.55], [1.6, 7.96, 6.8], [1.6, 9.95, 8.47], [0.01, 7.96, 8.99], [-0.0, 9.95, 10.64], [1.75, 7.79, 13.67], [-4.61, 5.98, 14.97], [0.02, 7.89, 15.6], [0.24, 9.8, 17.26], [4.79, 3.97, 6.8], [4.79, 5.96, 8.47], [3.2, 3.98, 8.99], [3.19, 5.97, 10.64], [4.73, 4.13, 13.75], [4.67, 6.02, 15.61], [3.32, 3.95, 15.98], [3.14, 6.49, 18.0], [4.05, 3.18, 31.37], [1.77, 1.38, 31.6], [-3.4, 7.55, 29.63], [-2.22, 5.63, 29.23], [2.16, 2.74, 28.87], [-5.27, 7.14, 27.01], [-3.03, 8.86, 26.99], [2.16, 2.75, 25.13], [-2.21, 5.64, 24.75], [-3.39, 7.53, 24.35], [4.03, 3.1, 22.55], [1.81, 1.37, 22.43], [-3.41, 7.45, 20.56], [-2.25, 5.51, 20.35], [2.14, 2.76, 19.88], [0.85, 10.15, 31.37], [-1.42, 8.35, 31.6], [-0.2, 6.56, 29.63], [0.97, 4.63, 29.23], [-1.04, 9.72, 28.87], [-2.08, 6.14, 27.01], [0.17, 7.87, 26.99], [-1.03, 9.73, 25.13], [0.98, 4.65, 24.75], [-0.21, 6.54, 24.34], [0.84, 10.08, 22.53], [-1.41, 8.35, 22.41], [-0.25, 6.44, 20.56], [0.96, 4.54, 20.34], [-1.06, 9.78, 19.85], [0.85, 4.17, 31.37], [-1.42, 2.38, 31.6], [-0.2, 0.58, 29.63], [0.97, 10.61, 29.23], [-1.04, 3.74, 28.87], [4.31, 4.15, 27.01], [0.17, 1.89, 26.99], [-1.03, 3.75, 25.13], [0.98, 10.62, 24.75], [-0.2, 0.57, 24.34], [0.82, 4.08, 22.54], [-1.41, 2.4, 22.43], [-0.2, 0.5, 20.64], [0.96, 10.57, 20.35], [-1.02, 3.75, 19.76], [-2.34, 5.17, 31.37], [1.77, 7.36, 31.6], [2.99, 5.56, 29.63], [4.17, 3.64, 29.23], [2.16, 8.72, 28.87], [1.12, 5.14, 27.01], [3.36, 6.87, 26.99], [2.16, 8.73, 25.13], [4.18, 3.65, 24.75], [2.99, 5.55, 24.33], [-2.38, 5.08, 22.53], [1.75, 7.38, 22.41], [2.96, 5.45, 20.68], [4.16, 3.6, 20.36], [2.16, 8.75, 19.76]], "relaxed_positions_A": [[-1.6, 3.97, 6.8], [-1.6, 5.96, 8.47], [3.2, 7.96, 8.99], [-3.2, 5.97, 10.64], [-1.52, 3.91, 13.91], [-1.77, 6.05, 15.23], [-3.17, 4.07, 15.99], [-3.23, 6.33, 17.48], [-1.6, 7.96, 6.8], [-1.6, 9.95, 8.47], [-3.19, 7.96, 8.99], [-3.2, 9.95, 10.64], [-1.56, 7.97, 13.57], [-1.41, 9.96, 15.11], [-3.16, 8.16, 15.64], [-2.93, 9.98, 17.46], [-4.79, 7.96, 6.8], [1.6, 1.98, 8.47], [0.01, 11.94, 8.99], [-0.0, 1.98, 10.64], [-4.9, 8.14, 13.71], [1.45, 1.99, 15.57], [6.31, 4.01, 15.92], [0.11, 1.64, 18.02], [1.6, 3.97, 6.8], [1.6, 5.96, 8.47], [0.01, 3.98, 8.99], [-0.0, 5.97, 10.64], [1.59, 4.04, 14.08], [1.72, 6.02, 15.7], [-0.07, 3.9, 16.25], [-0.24, 6.02, 17.62], [1.6, 7.96, 6.8], [1.6, 9.95, 8.47], [0.01, 7.96, 8.99], [-0.0, 9.95, 10.64], [1.74, 7.82, 13.76], [-4.47, 6.03, 15.02], [-0.03, 7.86, 15.68], [0.27, 9.78, 17.3], [4.79, 3.97, 6.8], [4.79, 5.96, 8.47], [3.2, 3.98, 8.99], [3.19, 5.97, 10.64], [4.77, 4.15, 13.81], [4.73, 6.03, 15.67], [3.34, 4.05, 16.02], [3.13, 6.46, 18.05], [4.01, 3.13, 31.42], [1.73, 1.33, 31.64], [-3.44, 7.5, 29.67], [-2.26, 5.58, 29.27], [2.12, 2.69, 28.92], [-5.31, 7.08, 27.05], [-3.07, 8.81, 27.03], [2.12, 2.7, 25.17], [-2.25, 5.59, 24.79], [-3.42, 7.48, 24.39], [4.01, 3.08, 22.58], [1.78, 1.37, 22.5], [-3.44, 7.4, 20.69], [-2.28, 5.52, 20.36], [2.1, 2.75, 19.88], [0.81, 10.1, 31.42], [-1.46, 8.3, 31.64], [-0.24, 6.5, 29.67], [0.93, 4.58, 29.27], [-1.08, 9.67, 28.92], [-2.12, 6.09, 27.05], [0.13, 7.81, 27.03], [-1.07, 9.68, 25.17], [0.94, 4.6, 24.79], [-0.24, 6.48, 24.39], [0.81, 10.05, 22.56], [-1.44, 8.34, 22.49], [-0.26, 6.42, 20.68], [0.95, 4.55, 20.35], [-1.1, 9.74, 19.86], [0.81, 4.12, 31.42], [-1.46, 2.32, 31.64], [-0.24, 0.53, 29.67], [0.93, 10.56, 29.27], [-1.08, 3.69, 28.92], [4.27, 4.1, 27.05], [0.13, 1.84, 27.03], [-1.07, 3.7, 25.17], [0.94, 10.57, 24.79], [-0.23, 0.51, 24.38], [0.79, 4.07, 22.56], [-1.43, 2.37, 22.49], [-0.21, 0.46, 20.7], [0.93, 10.54, 20.36], [-1.05, 3.76, 19.75], [-2.38, 5.12, 31.42], [1.73, 7.31, 31.64], [2.95, 5.51, 29.67], [4.13, 3.59, 29.27], [2.12, 8.67, 28.92], [1.08, 5.09, 27.05], [3.32, 6.82, 27.03], [2.12, 8.68, 25.17], [4.14, 3.6, 24.79], [2.96, 5.49, 24.38], [-2.39, 5.05, 22.55], [1.74, 7.36, 22.48], [2.95, 5.43, 20.74], [4.14, 3.59, 20.37], [2.13, 8.71, 19.78]], "largest_force_eV_per_A": 0.075}, "run_times": ["structure search with the learned potential PET-MAD and D3 (108 atoms): 99 s on 16 vCPUs (AMD EPYC).", "r²SCAN+rVV10 relaxation of a slab in our DFT code, 5 runs (48 to 108 atoms): 39 to 304 s each on 16 vCPUs (Intel Xeon).", "r²SCAN+rVV10 single point of a slab in our DFT code, 5 runs (48 to 108 atoms): 53 to 274 s each on 16 vCPUs (AMD EPYC, Intel Xeon)."]}